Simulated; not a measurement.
{"material": "Ca₀.₅Pb₀.₅Hf₀.₇₅Ti₀.₂₅O₃/BiLuO₃ on LaAl₀.₂₅Lu₀.₇₅O₃(001)", "family": "junctions of perovskite oxides", "design": {"substrate": "LaAl0.25Lu0.75O3", "face": "001", "first": "Ca0.5Pb0.5Hf0.75Ti0.25O3", "second": "BiLuO3"}, "junction": "Ca₀.₅Pb₀.₅Hf₀.₇₅Ti₀.₂₅O₃/BiLuO₃ on LaAl₀.₂₅Lu₀.₇₅O₃(001)", "structure": "perovskite", "substrate": "LaAl₀.₂₅Lu₀.₇₅O₃", "face": "(001)", "method": {"program": "dft", "version": "0.2.0 for most permittivities and relaxations of superlattices", "settings": "PAW at 520 eV. Each layer is relaxed in r²SCAN as a strained bulk crystal. Its band edges are those of a dielectric-dependent hybrid, which is PBE0 with its share of exact exchange set once to the inverse of the layer's electronic permittivity in r²SCAN. r²SCAN adds the shifts from a finer k-mesh and from spin–orbit coupling. The potentials at the atoms of an r²SCAN superlattice line up the two layers, whose middles are held while the interfaces relax, and the barriers are the mean of its two interfaces'."}, "check_against_measurements": {"summary": "The barrier for holes was compared with five measured junctions (Schafranek et al., 2011; Treske et al., 2015; Baniecki et al., 2017; Kim et al., 2019; Hoffmann et al., 2026), which are too few for a verdict. Two of the five are photoemission values that their authors think 0.3 and 0.4 eV too small, and two more junctions were left out since laboratories disagree. Its mean error was 0.58 eV in a value, more than the measured values' mean size of 0.34 eV, and 0.43 eV in a change between two junctions, which beats predicting no change (0.73 eV) only through one of the five. Two barriers calculated as 1.1 eV were measured as 0.16 and 0.30 eV, and one calculated as −0.54 eV as 0.15 eV. HSE06, which hadn't been chosen beforehand, did better on the same five, with 0.37 eV in a value and 0.16 eV in a change. The barrier for electrons did worse than predicting no change, with a mean error of 1.2 eV on six junctions, whose values were derived from valence offsets and gaps, or from tunnelling fits that their authors call underestimates (Kim et al., 2017 and 2019; Cho et al., 2021). Alloys and the gaps are unchecked.", "properties": {"barrier for holes": {"bar": "missed, with too few cases, an error in a change of 0.43 eV, against a bar of 0.35 and 0.73 for predicting no change, and an error in a value of 0.58 eV, against a bar of 0.17", "least_change_taken_as_resolved": "0.75 eV"}}, "failed": {"barrier for electrons": "an error in a change of 0.83 eV, against a bar of 0.13 and 0.27 for predicting no change"}}, "warnings": "An alloy is one small ordered cell, the interfaces are undoped, and the atoms don't vibrate. Whether a layer could be grown, or would relax its strain, separate or take another structure, is untested. Each bulk layer keeps a centre of inversion, so a ferroelectric is calculated unpolarised. The superlattice's free planes can polarise. In five junctions with a titanate, barring their moves in the plane changed the r²SCAN line-up by up to 0.05 eV. Relaxed in the DFT code's r²SCAN, eleven alloys' lattice constants lay from 0.1% below to 0.8% above the interpolated ones, so an alloy's strains can be out by that much. Two B cations in equal amounts are in rock-salt order, whose gap may be far from a random alloy's. The layers share an AO plane at one interface and a BO₂ plane at the other, and the barriers are the mean of the two. Those planes leave no charge even where the cations' valences differ, so any electron gas is left out.", "definitions": "The barrier for electrons is the second layer's conduction edge less the first's, and that for holes is the first's valence edge less the second's. Of the four methods, the last is the result, and the only one that the check against measurements speaks of. The substrate only sets the lattice in the plane. Strain is positive under tension, against a lattice that in an alloy is interpolated linearly between calculated ones.", "barriers_from_the_first_layer_into_the_second_eV": {"r²SCAN": {"electrons": 1.004, "holes": -0.056}, "HSE06": {"electrons": 0.698, "holes": -0.001}, "dielectric-dependent hybrid": {"electrons": 0.715, "holes": -0.034}, "that hybrid with spin–orbit coupling": {"electrons": 0.22, "holes": -0.027}}, "calculated_alignment": "between straddling and staggered, as one barrier is under 0.1 eV", "layers": [{"material": "Ca₀.₅Pb₀.₅Hf₀.₇₅Ti₀.₂₅O₃", "is_an_ordered_model_of_an_alloy": true, "strains_along_the_cell_vectors_in_the_plane_percent": [1.96, 1.96], "principal_strains_in_the_plane_percent": [1.96, 1.96], "strain_along_the_growth_percent": -1.27, "mean_bonds_A": {"Hf–O": 2.094, "Ti–O": 2.003}, "mean_B_O_B_angles_degrees": {"in the plane": 156.6, "across the plane": 151.9}, "electronic_permittivity_r2scan": 5.22, "share_of_exact_exchange": 0.192, "orbitals_of_the_edges_r2scan": {"valence": {"O 2p": 0.754, "Pb 6s": 0.232, "Pb 6p": 0.01}, "conduction": {"O 2p": 0.031, "Hf 5d": 0.162, "Ti 3d": 0.783, "Pb 6p": 0.017}}, "gap_eV": {"r²SCAN": 2.243, "HSE06": 3.126, "dielectric-dependent hybrid": 3.385, "that hybrid with spin–orbit coupling": 3.356}, "structure_before_relaxing_A": {"symbols": ["O", "O", "O", "O", "O", "O", "O", "O", "O", "O", "O", "O", "Hf", "Hf", "Hf", "Ti", "Ca", "Pb", "Ca", "Pb"], "cell": [[5.777, 0.0, 0.0], [0.0, 5.777, 0.0], [0.0, 0.0, 7.920264]], "positions": [[1.299825, 1.588675, -0.198005], [4.188325, 1.299825, 0.198005], [1.588675, 4.477175, -0.198005], [4.477175, 4.188325, 0.198005], [0.288852, 0.0, 1.980066], [2.599648, 2.8885, 1.980066], [1.299825, 1.588675, 4.158137], [4.188325, 1.299825, 3.762127], [1.588675, 4.477175, 4.158137], [4.477175, 4.188325, 3.762127], [-0.288852, 0.0, 5.940198], [3.177352, 2.8885, 5.940198], [0.0, 0.0, 0.0], [2.8885, 2.8885, 0.0], [0.0, 0.0, 3.960132], [2.8885, 2.8885, 3.960132], [2.8885, 0.0, 1.980066], [0.0, 2.8885, 1.980066], [2.8885, 0.0, 5.940198], [0.0, 2.8885, 5.940198]]}, "structure_after_relaxing_A": {"symbols": ["O", "O", "O", "O", "O", "O", "O", "O", "O", "O", "O", "O", "Hf", "Hf", "Hf", "Ti", "Ca", "Pb", "Ca", "Pb"], "cell": [[5.777, 0.0, 0.0], [0.0, 5.777, 0.0], [0.057531, 0.052974, 7.911039]], "positions": [[1.353382, 1.647471, 7.552774], [4.120549, 1.239383, 0.410613], [1.713982, 4.590591, 7.500426], [4.481149, 4.182503, 0.358266], [0.576122, 0.001442, 1.981634], [2.515972, 3.081616, 2.05514], [1.413969, 1.601715, 4.268861], [4.158471, 1.336541, 3.59422], [1.676059, 4.493433, 4.316819], [4.420561, 4.228259, 3.642178], [5.258408, 0.051532, 5.929406], [3.318558, 2.748358, 5.8559], [0.0, -0.0, 0.0], [2.8885, 2.8885, 0.0], [0.028765, 0.026487, 3.95552], [2.917265, 2.914987, 3.95552], [2.945024, -0.208308, 2.046359], [-0.11098, 2.815701, 2.027381], [2.889507, 0.261282, 5.86468], [0.16851, 3.014273, 5.883658]]}}, {"material": "BiLuO₃", "is_an_ordered_model_of_an_alloy": false, "strains_along_the_cell_vectors_in_the_plane_percent": [-1.82, -1.82], "principal_strains_in_the_plane_percent": [-1.82, -1.82], "strain_along_the_growth_percent": 1.39, "mean_bonds_A": {"Lu–O": 2.216}, "mean_B_O_B_angles_degrees": {"in the plane": 137.1, "across the plane": 138.1}, "electronic_permittivity_r2scan": 5.47, "share_of_exact_exchange": 0.183, "orbitals_of_the_edges_r2scan": {"valence": {"O 2p": 0.761, "Lu 4f": 0.036, "Bi 6s": 0.187, "Bi 6p": 0.012}, "conduction": {"O 2s": 0.153, "O 2p": 0.151, "Lu 5s": 0.007, "Lu 6s": 0.022, "Lu 5d": 0.142, "Bi 6p": 0.525}}, "gap_eV": {"r²SCAN": 3.192, "HSE06": 3.823, "dielectric-dependent hybrid": 4.066, "that hybrid with spin–orbit coupling": 3.55}, "structure_before_relaxing_A": {"symbols": ["O", "O", "O", "O", "O", "O", "O", "O", "O", "O", "O", "O", "Lu", "Lu", "Lu", "Lu", "Bi", "Bi", "Bi", "Bi"], "cell": [[5.777, 0.0, 0.0], [0.0, 5.777, 0.0], [0.0, 0.0, 8.413132]], "positions": [[1.299825, 1.588675, -0.210334], [4.188325, 1.299825, 0.210334], [1.588675, 4.477175, -0.210334], [4.477175, 4.188325, 0.210334], [0.288842, 0.0, 2.103283], [2.599658, 2.8885, 2.103283], [1.299825, 1.588675, 4.4169], [4.188325, 1.299825, 3.996232], [1.588675, 4.477175, 4.4169], [4.477175, 4.188325, 3.996232], [-0.288842, 0.0, 6.309849], [3.177342, 2.8885, 6.309849], [0.0, 0.0, 0.0], [2.8885, 2.8885, 0.0], [0.0, 0.0, 4.206566], [2.8885, 2.8885, 4.206566], [2.8885, 0.0, 2.103283], [0.0, 2.8885, 2.103283], [2.8885, 0.0, 6.309849], [0.0, 2.8885, 6.309849]]}, "structure_after_relaxing_A": {"symbols": ["O", "O", "O", "O", "O", "O", "O", "O", "O", "O", "O", "O", "Lu", "Lu", "Lu", "Lu", "Bi", "Bi", "Bi", "Bi"], "cell": [[5.777, 0.0, 0.0], [0.0, 5.777, 0.0], [0.0, 0.0, 8.436467]], "positions": [[1.018728, 1.842108, 7.883491], [3.907228, 1.046392, 0.552976], [1.869772, 4.730608, 7.883491], [4.758272, 3.934892, 0.552976], [0.77663, 0.219771, 2.109117], [2.11187, 3.108271, 2.109117], [1.018728, 1.842108, 4.77121], [3.907228, 1.046392, 3.665258], [1.869772, 4.730608, 4.77121], [4.758272, 3.934892, 3.665258], [5.00037, -0.219771, 6.32735], [3.66513, 2.668729, 6.32735], [0.0, -0.0, -0.0], [2.8885, 2.8885, -0.0], [0.0, -0.0, 4.218234], [2.8885, 2.8885, 4.218234], [2.950629, -0.203318, 2.109117], [-0.062129, 2.685182, 2.109117], [2.826371, 0.203318, 6.32735], [0.062129, 3.091818, 6.32735]]}}], "superlattice": {"thicknesses_A": {"BiLuO₃": 23.2, "Ca₀.₅Pb₀.₅Hf₀.₇₅Ti₀.₂₅O₃": 25.7}, "atoms_held": [1, 3, 6, 8, 11, 14, 17, 20, 23, 26, 29, 31, 34, 36, 39, 42, 45, 48, 51, 53, 56, 59, 63, 66, 70, 73, 76, 79, 82, 85, 89, 92, 95, 98, 102, 105, 108, 111, 115, 118], "structure_before_relaxing_A": {"symbols": ["O", "O", "O", "O", "O", "O", "O", "O", "O", "O", "O", "O", "O", "O", "O", "O", "O", "O", "O", "O", "O", "O", "O", "O", "O", "O", "O", "O", "O", "O", "O", "O", "O", "Lu", "Lu", "Lu", "Lu", "Lu", "Lu", "Lu", "Lu", "Lu", "Lu", "Lu", "Bi", "Bi", "Bi", "Bi", "Bi", "Bi", "Bi", "Bi", "Bi", "Bi", "Bi", "O", "O", "O", "O", "O", "O", "O", "O", "O", "O", "O", "O", "O", "O", "O", "O", "O", "O", "O", "O", "O", "O", "O", "O", "O", "O", "O", "O", "O", "O", "O", "O", "O", "O", "O", "O", "O", "O", "O", "Hf", "Hf", "Hf", "Hf", "Hf", "Hf", "Hf", "Hf", "Hf", "Hf", "Ti", "Ti", "Ti", "Ca", "Ca", "Ca", "Pb", "Pb", "Pb", "Ca", "Ca", "Ca", "Ca", "Pb", "Pb", "Pb"], "cell": [[5.777, 0.0, 0.0], [0.0, 5.777, 0.0], [0.186976, 0.172166, 48.911161]], "positions": [[1.205704, 2.014274, 48.358185], [1.018728, 1.842108, 7.883491], [1.018728, 1.842108, 16.319958], [3.907228, 1.046392, 8.989443], [3.907228, 1.046392, 17.42591], [2.056748, 4.902774, 48.358185], [1.869772, 4.730608, 7.883491], [1.869772, 4.730608, 16.319958], [4.758272, 3.934892, 8.989443], [4.758272, 3.934892, 17.42591], [0.77663, 0.219771, 2.109117], [0.77663, 0.219771, 10.545584], [0.77663, 0.219771, 18.982051], [2.11187, 3.108271, 2.109117], [2.11187, 3.108271, 10.545584], [2.11187, 3.108271, 18.982051], [1.018728, 1.842108, 4.77121], [1.018728, 1.842108, 13.207677], [1.018728, 1.842108, 21.644144], [3.907228, 1.046392, 3.665258], [3.907228, 1.046392, 12.101725], [3.907228, 1.046392, 20.538192], [1.869772, 4.730608, 4.77121], [1.869772, 4.730608, 13.207677], [1.869772, 4.730608, 21.644144], [4.758272, 3.934892, 3.665258], [4.758272, 3.934892, 12.101725], [4.758272, 3.934892, 20.538192], [5.00037, 5.557229, 6.32735], [5.00037, 5.557229, 14.763817], [3.66513, 2.668729, 6.32735], [3.66513, 2.668729, 14.763817], [3.66513, 2.668729, 23.200284], [-0.0, -0.0, -0.0], [5.777, 5.777, 8.436467], [5.777, 5.777, 16.872934], [2.8885, 2.8885, 8.436467], [2.8885, 2.8885, 16.872934], [5.777, 5.777, 4.218234], [5.777, 5.777, 12.654701], [5.777, 5.777, 21.091168], [2.8885, 2.8885, 4.218234], [2.8885, 2.8885, 12.654701], [2.8885, 2.8885, 21.091168], [2.950629, 5.573682, 2.109117], [2.950629, 5.573682, 10.545584], [2.950629, 5.573682, 18.982051], [5.714871, 2.685182, 2.109117], [5.714871, 2.685182, 10.545584], [5.714871, 2.685182, 18.982051], [2.826371, 0.203318, 6.32735], [2.826371, 0.203318, 14.763817], [0.062129, 3.091818, 6.32735], [0.062129, 3.091818, 14.763817], [5.839129, 3.091818, 23.200284], [1.310234, 1.60774, 24.819779], [1.367765, 1.660715, 32.730818], [1.425296, 1.713689, 40.641857], [4.134932, 1.252626, 25.588657], [4.192463, 1.3056, 33.499696], [4.249994, 1.358574, 41.410735], [4.120549, 1.239383, 0.410613], [1.670834, 4.550861, 24.767431], [1.728365, 4.603835, 32.67847], [1.785896, 4.656808, 40.589509], [4.495532, 4.195746, 25.53631], [4.553063, 4.24872, 33.447349], [4.610594, 4.301694, 41.358388], [4.481149, 4.182503, 0.358266], [0.590505, 5.791686, 27.159678], [0.648036, 5.84466, 35.070717], [0.705567, 5.897634, 42.981756], [2.530355, 3.09486, 27.233184], [2.587886, 3.147834, 35.144223], [2.645417, 3.200808, 43.055262], [1.428352, 1.614959, 29.446905], [1.485883, 1.667932, 37.357944], [1.543414, 1.720906, 45.268983], [4.172854, 1.349784, 28.772264], [4.230385, 1.402758, 36.683303], [4.287916, 1.455732, 44.594342], [1.690442, 4.506676, 29.494863], [1.747973, 4.55965, 37.405902], [1.805504, 4.612625, 45.316941], [4.434944, 4.241503, 28.820222], [4.492475, 4.294477, 36.731261], [4.550006, 4.347451, 44.6423], [5.21526, 5.788802, 23.196411], [5.272791, 5.841776, 31.10745], [5.330322, 5.89475, 39.018489], [5.387853, 0.170723, 46.929528], [3.332941, 2.761602, 31.033944], [3.390472, 2.814576, 38.944983], [3.448003, 2.86755, 46.856022], [5.791383, 5.790244, 25.178044], [5.848914, 5.843218, 33.089083], [5.906445, 5.896192, 41.000122], [2.902883, 2.901744, 25.178044], [2.960414, 2.954718, 33.089083], [3.017945, 3.007692, 41.000122], [2.8885, 2.8885, -0.0], [5.820148, 5.81673, 29.133564], [5.877679, 5.869704, 37.044603], [5.93521, 5.922678, 44.955642], [2.931648, 2.92823, 29.133564], [2.989179, 2.981204, 37.044603], [3.04671, 3.034179, 44.955642], [2.959407, 5.581936, 27.224403], [3.016938, 5.63491, 35.135442], [3.074469, 5.687884, 43.046481], [5.680403, 2.828944, 27.205425], [5.737934, 2.881919, 35.116464], [5.795465, 2.934892, 43.027503], [2.846359, 0.221552, 23.131685], [2.90389, 0.274526, 31.042724], [2.961421, 0.3275, 38.953763], [3.018952, 0.380474, 46.864802], [0.182893, 3.027517, 31.061702], [0.240424, 3.080491, 38.972741], [0.297955, 3.133465, 46.88378]]}, "structure_after_relaxing_A": {"symbols": ["O", "O", "O", "O", "O", "O", "O", "O", "O", "O", "O", "O", "O", "O", "O", "O", "O", "O", "O", "O", "O", "O", "O", "O", "O", "O", "O", "O", "O", "O", "O", "O", "O", "Lu", "Lu", "Lu", "Lu", "Lu", "Lu", "Lu", "Lu", "Lu", "Lu", "Lu", "Bi", "Bi", "Bi", "Bi", "Bi", "Bi", "Bi", "Bi", "Bi", "Bi", "Bi", "O", "O", "O", "O", "O", "O", "O", "O", "O", "O", "O", "O", "O", "O", "O", "O", "O", "O", "O", "O", "O", "O", "O", "O", "O", "O", "O", "O", "O", "O", "O", "O", "O", "O", "O", "O", "O", "O", "O", "Hf", "Hf", "Hf", "Hf", "Hf", "Hf", "Hf", "Hf", "Hf", "Hf", "Ti", "Ti", "Ti", "Ca", "Ca", "Ca", "Pb", "Pb", "Pb", "Ca", "Ca", "Ca", "Ca", "Pb", "Pb", "Pb"], "cell": [[5.777, 0.0, 0.0], [0.0, 5.777, 0.0], [0.186976, 0.172166, 48.911161]], "positions": [[1.311037, 2.025009, 48.705163], [1.018728, 1.842108, 7.883491], [1.021819, 1.842163, 16.324569], [3.907228, 1.046392, 8.989443], [3.899336, 1.042311, 17.430458], [2.178356, 4.921779, 48.554464], [1.869772, 4.730608, 7.883491], [1.867463, 4.729238, 16.319411], [4.758272, 3.934892, 8.989443], [4.770182, 3.930528, 17.440293], [0.774657, 0.228844, 2.164341], [0.77663, 0.219771, 10.545584], [0.77605, 0.219486, 18.982063], [2.188799, 3.118278, 2.074325], [2.11187, 3.108271, 10.545584], [2.112951, 3.106496, 18.979507], [1.028082, 1.849232, 4.755889], [1.018728, 1.842108, 13.207677], [1.132326, 1.739691, 21.678032], [3.95879, 1.085952, 3.625712], [3.907228, 1.046392, 12.101725], [3.830989, 0.975758, 20.601976], [1.882183, 4.734377, 4.77918], [1.869772, 4.730608, 13.207677], [1.652882, 4.546847, 21.79082], [4.751878, 3.949702, 3.64245], [4.758272, 3.934892, 12.101725], [4.810103, 3.870269, 20.620157], [4.99489, 5.558583, 6.338239], [5.00037, 5.557229, 14.763817], [3.672448, 2.668888, 6.325457], [3.66513, 2.668729, 14.763817], [3.488482, 2.616254, 23.222334], [0.087288, -0.068546, 0.052063], [5.777, 5.777, 8.436467], [5.776971, 5.777412, 16.872715], [2.8885, 2.8885, 8.436467], [2.893373, 2.893643, 16.874328], [5.77499, 5.764036, 4.235554], [5.777, 5.777, 12.654701], [5.759432, 5.797133, 21.121927], [2.91033, 2.903454, 4.207609], [2.8885, 2.8885, 12.654701], [2.903452, 2.894681, 21.122382], [2.966008, 5.617056, 2.054845], [2.950629, 5.573682, 10.545584], [2.938544, 5.588385, 18.977063], [5.715815, 2.632996, 2.085481], [5.714871, 2.685182, 10.545584], [5.740503, 2.689496, 18.991805], [2.823281, 0.206493, 6.331366], [2.826371, 0.203318, 14.763817], [0.070004, 3.085257, 6.315793], [0.062129, 3.091818, 14.763817], [5.998309, 3.19922, 23.079866], [1.220041, 1.643052, 24.72948], [1.367765, 1.660715, 32.730818], [1.440954, 1.699992, 40.626556], [4.028274, 1.169278, 25.625858], [4.192463, 1.3056, 33.499696], [4.273891, 1.387231, 41.421221], [3.981929, 1.20595, 0.56212], [1.58696, 4.483263, 24.73258], [1.728365, 4.603835, 32.67847], [1.773935, 4.648493, 40.586588], [4.468115, 4.173184, 25.591483], [4.553063, 4.24872, 33.447349], [4.580402, 4.330804, 41.362619], [4.65744, 3.941537, 0.523746], [0.565918, 5.746042, 27.132616], [0.648036, 5.84466, 35.070717], [0.717298, 5.950875, 42.979526], [2.505582, 3.091337, 27.246381], [2.587886, 3.147834, 35.144223], [2.672537, 3.189217, 43.061834], [1.411125, 1.624984, 29.433525], [1.485883, 1.667932, 37.357944], [1.580876, 1.718345, 45.238329], [4.137763, 1.340775, 28.796533], [4.230385, 1.402758, 36.683303], [4.326921, 1.464434, 44.576328], [1.679501, 4.54122, 29.491406], [1.747973, 4.55965, 37.405902], [1.850674, 4.616937, 45.282112], [4.443336, 4.224192, 28.824245], [4.492475, 4.294477, 36.731261], [4.545481, 4.369404, 44.682903], [5.080345, 5.585074, 23.202144], [5.274281, 5.832634, 31.103872], [5.330322, 5.89475, 39.018489], [5.440333, 0.372823, 46.910652], [3.316405, 2.76693, 31.035552], [3.390472, 2.814576, 38.944983], [3.427863, 2.803503, 46.912006], [5.698611, 5.82875, 25.146279], [5.848914, 5.843218, 33.089083], [5.909135, 5.883797, 41.000558], [2.928052, 2.877254, 25.171525], [2.960414, 2.954718, 33.089083], [3.008719, 3.013263, 40.98835], [2.835095, 2.929654, 0.022077], [5.848535, 5.820726, 29.131626], [5.877679, 5.869704, 37.044603], [5.943461, 5.847019, 44.953592], [2.989949, 2.870372, 29.122935], [2.989179, 2.981204, 37.044603], [2.966334, 3.038504, 44.938313], [2.944177, 5.526684, 27.273433], [3.016938, 5.63491, 35.135442], [3.084524, 5.702185, 43.050728], [5.762998, 2.913131, 27.207794], [5.737934, 2.881919, 35.116464], [5.722186, 2.849883, 43.035989], [2.778491, 0.265071, 23.188092], [2.909184, 0.253281, 31.046113], [2.961421, 0.3275, 38.953763], [3.095946, 0.377059, 46.772441], [0.214733, 3.050235, 31.053546], [0.240424, 3.080491, 38.972741], [0.13452, 2.901642, 46.885859]]}}, "run_times": ["r²SCAN relaxation of a strained layer in the DFT code, 4 runs (20 atoms): 111 to 155 s each on 16 vCPUs (Intel Xeon).", "r²SCAN bands and permittivity of a strained layer in the DFT code, 2 runs (20 atoms): 150 to 315 s each on 16 vCPUs (Intel Xeon).", "r²SCAN, HSE06, dielectric-dependent hybrid and spin–orbit levels of a strained layer in the DFT code, 2 runs (20 atoms): 174 to 451 s each on 16 vCPUs (AMD EPYC, Intel Xeon).", "r²SCAN relaxation of the superlattice (120 atoms): 794 s on 16 vCPUs (Intel Xeon)."]}